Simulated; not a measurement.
{"formula": "Ba2RhRuO6", "space_group": "C2/m", "property": "electric field gradients and quadrupole couplings", "method": {"name": "r²SCAN", "program": "dft", "known_error": "In our tests on 74 crystals, none a known magnet or with a U, 83 quadrupole couplings lay typically 10% from the measured ones, but small ones can be far off, and in four salts with nearly degenerate d orbitals Fe's Mössbauer splittings were mostly 1.6 to 3 times too large."}, "notes": ["The gradients are for atoms at rest. Vzz is the tensor's principal value of largest size. A coupling is the size of eQVzz/h, for the isotope's tabulated quadrupole moment Q (Stone, IAEA, INDC(NDS)-0833, 2021). A site's number counts its element's sites in the structure's order.", "The gradients are those of the magnetic state, whose order, uneven filling of the orbitals or slight distortion can give a site a gradient or an asymmetry that the structure's symmetry forbids. Where it makes a site's atoms differ, the largest is given. An NQR line leaves out the hyperfine field of that order, which would split it.", "The remaining notes are on the crystal's structure and ground state.", "r²SCAN can choose the wrong magnetic order, or give one to a crystal that really has none."], "caution": "Some of these results are doubtful; see the notes after them.", "values": {"sites": {"Ba1": {"Vzz_1e21_V_per_m2": 7.44, "asymmetry": 0.75, "isotope": "137Ba", "quadrupole_coupling_size_MHz": 42.4, "highest_NQR_line_MHz": 23.1}, "Ba2": {"Vzz_1e21_V_per_m2": 2.75, "asymmetry": 1.0, "isotope": "137Ba", "quadrupole_coupling_size_MHz": 15.7, "highest_NQR_line_MHz": 9.06}, "Rh": {"Vzz_1e21_V_per_m2": 1.94, "asymmetry": 0.15}, "Ru1": {"Vzz_1e21_V_per_m2": 0.87, "asymmetry": 0.71, "isotope": "101Ru", "quadrupole_coupling_size_MHz": 9.66, "highest_NQR_line_MHz": 2.68}, "Ru2": {"Vzz_1e21_V_per_m2": -3.98, "asymmetry": 0.35, "isotope": "101Ru", "quadrupole_coupling_size_MHz": 44.2, "highest_NQR_line_MHz": 13.0}, "O1": {"Vzz_1e21_V_per_m2": 11.9, "asymmetry": 0.12, "Vzz_axis": "along its bonds to Rh and Ru", "isotope": "17O", "quadrupole_coupling_size_MHz": 7.39, "highest_NQR_line_MHz": 2.21}, "O2": {"Vzz_1e21_V_per_m2": -7.28, "asymmetry": 0.67, "Vzz_axis": "along b", "isotope": "17O", "quadrupole_coupling_size_MHz": 4.51, "highest_NQR_line_MHz": 1.26}, "O3": {"Vzz_1e21_V_per_m2": 12.1, "asymmetry": 0.1, "Vzz_axis": "along its bonds to Rh and Ru", "isotope": "17O", "quadrupole_coupling_size_MHz": 7.51, "highest_NQR_line_MHz": 2.25}, "O4": {"Vzz_1e21_V_per_m2": -7.1, "asymmetry": 0.67, "Vzz_axis": "at 90° to its shortest bond (to Ru)", "isotope": "17O", "quadrupole_coupling_size_MHz": 4.39, "highest_NQR_line_MHz": 1.23}}}, "structure": {"cell": {"a": 9.966, "b": 5.74, "c": 10.118, "beta": 108.07}, "sites": [["Ba", "4i", 0.1202, 0, 0.3739], ["Ba", "4i", 0.294, 0, 0.8664], ["Rh", "4i", 0.4035, 0, 0.2304], ["Ru", "2a", 0, 0, 0], ["Ru", "2d", 0, 0.5, 0.5], ["O", "4i", 0.188, 0, 0.141], ["O", "4i", 0.396, 0, 0.6382], ["O", "8j", 0.0637, 0.2406, 0.8954], ["O", "8j", 0.1209, 0.2697, 0.6271]], "relaxed_in": "r²SCAN", "starting_structure": "a calculated one from the Alexandria database"}, "ground_state": {"method": "r²SCAN", "program": "dft", "energy_above_hull_meV_per_atom": 0, "magnetic_order": "ferrimagnetic"}, "notes_on_the_results": {"notes": ["By Löwdin's projections, O1's p orbital along the axis of Vzz holds 1.47 electrons, and the two across it 1.73 each on average; O2's p orbital along the axis of Vzz holds 1.73 electrons, and the two across it 1.57 each on average; O3's p orbital along the axis of Vzz holds 1.46 electrons, and the two across it 1.74 each on average. These counts move charge from anions to cations, so they compare only between sites with like neighbours, and to about 0.03 electron. In our tests such counts followed large changes of a gradient, but not always those of about 10%.", "Where the asymmetry is near 1, Vzz's sign and axis say little.", "The remaining notes are on the crystal's structure and ground state.", "The crystal's relaxation began in space group R-3m with 20 atoms in the primitive cell, and didn't keep that symmetry.", "Without a U, the gap in r²SCAN of a compound with moments on an open d shell can be several times too narrow.", "The ground state leaves out spin–orbit coupling, which is strong on Ru, and can change or remove the moments, and with them the order and any gap."]}, "run_times": {"this_property": ["r²SCAN single point with electric field gradients (40 atoms, 100 k-points, spin-polarised): 99 s on 16 vCPUs (AMD EPYC).", "r²SCAN single point (40 atoms, 100 k-points, spin-polarised): 1.9 min on 16 vCPUs (AMD EPYC).", "Together these used 58 vCPU-minutes."]}}